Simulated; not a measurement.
{"formula": "Ag3Au4Ge", "space_group": "I4/mmm", "property": "orbital make-up of the electronic states", "method": {"name": "r²SCAN, with Löwdin's projections of the states", "program": "our DFT code", "known_error": "In our tests on 61 crystals, our DFT code and VASP agreed within 0.05 eV on a centre and 1 point on a share nine times in ten, but another choice of orbitals often changes a share by 10 to 60% of itself, and typically moves a centre by 0.1 eV, or by 0.3 for an early metal's d and 0.7 for a metal's p."}, "notes": ["Our DFT code projects the states on free atoms' orbitals, made orthogonal by Löwdin's method, and our own script averages over energy, so counts and shares are approximate.", "A shell's centre is the mean energy of the middle 80% of its filled states, over all its element's atoms, and its marks are the means around their 10% and 90% points. Its count includes its share of the bonds, so a formally empty shell has one too.", "Energies are from the Fermi level, and states are counted down to −12 eV, or −17 for Ge 4s and Ge 4p. A shell may have gaps between its marks, so its centre is a mean and needn't be a level. Weight in a distant band can pull a mark far out, and the centre too.", "Densities of states are of both spins, and are converged to about 5%, except beside narrow peaks and in dips. Those at the Fermi level are averaged over about 0.1 eV, so beside a steep edge they take in its tail.", "These states are calculated without spin–orbit coupling, which would split Au 5d."], "caution": "Some of these results are doubtful; see the notes after them.", "values": {"filled_shells": {"Ag 4d": {"electrons_per_atom": 9.9, "centre_eV": -4.71, "lower_mark_eV": -6.3, "upper_mark_eV": -3.1}, "Au 5d": {"electrons_per_atom": 9.7, "centre_eV": -4.47, "lower_mark_eV": -6.2, "upper_mark_eV": -2.8}, "Ge 4s": {"electrons_per_atom": 1.8, "centre_eV": -8.19, "lower_mark_eV": -10.6, "upper_mark_eV": -1.7}, "Ge 4p": {"electrons_per_atom": 2.9, "centre_eV": -4.02, "lower_mark_eV": -7.1, "upper_mark_eV": -0.5}}, "states_at_the_fermi_level_per_eV_per_atom": 0.27, "mean_states_per_eV_per_atom_in_ranges_from_the_fermi_level": {"−1.5 to 0 eV": 0.32, "−0.3 to 0 eV": 0.27, "0 to 0.3 eV": 0.32, "0 to 1.5 eV": 0.27}, "shares_at_the_fermi_level_percent": {"Ge 4p": 26, "Au 5d": 15, "Ag 4d": 6, "Ge 4s": 3, "the rest": 50}, "states_at_the_fermi_level_per_eV_per_atom_of_its_element": {"Ag 4d": 0.042, "Au 5d": 0.083, "Ge 4s": 0.062, "Ge 4p": 0.56}}, "structure": {"cell": {"a": 4.212, "c": 15.759}, "sites": [["Ag", "2a", 0, 0, 0], ["Ag", "4e", 0, 0, 0.2486], ["Au", "8g", 0, 0.5, 0.1239], ["Ge", "2b", 0, 0, 0.5]], "relaxed_in": "r²SCAN", "starting_structure": "a calculated one from the Alexandria database"}, "ground_state": {"method": "r²SCAN", "program": "our DFT code", "energy_above_hull_meV_per_atom": 84, "magnetic_order": "none"}, "notes_on_the_results": {"notes": ["Within 1.5 eV of the Fermi level the density of states, per eV and atom and averaged over about 0.1 eV, is highest (0.42) at −1.10 eV. Within 1.5 eV of the Fermi level it is lowest (0.23) at +1.10 eV.", "The rest of the states lies in shells that aren't named, such as most elements' outer s, or in no orbital, as between the atoms. At the Fermi level it is so large that the named shells are a poor description. Most metals' empty p shells aren't projected on, so their neighbours' counts and shares take in part of that weight.", "The remaining notes are on the crystal's structure and ground state.", "The crystal's relaxation began in space group Immm with 8 atoms in the primitive cell, and ended within 0.03 Å of the higher symmetry of space group I4/mmm."]}, "run_times": {"this_property": ["Our DFT code, r²SCAN single point with density of states (8 atoms, 9×9×9 k-mesh, 16×16×16 k-mesh for the density of states): 64 s on 16 vCPUs (Intel Xeon)."]}}